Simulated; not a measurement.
{"formula": "Nb2AlC", "space_group": "P6_3/mmc", "property": "Bader charges", "method": {"name": "r²SCAN, with Bader's analysis of the density", "program": "our DFT code", "known_error": "In our tests on over 100 crystals, our DFT code's and VASP's mean charges of an element differed by 0.01 e in the median, and by about 0.3 e at most, in perchlorates, where our DFT code's match a calculation with all the electrons."}, "notes": ["A Bader charge is not an oxidation state: in a salt it's usually smaller, and in an alloy it also counts how the atoms share the space.", "Our own script averages the atoms' charges, and gives any maximum of the density on a bond between two like atoms of a non-metal or metalloid to those atoms.", "Electrons between the atoms, as in an electride, count as an atom's unless the density has a maximum there."], "structure": {"cell": {"a": 3.104, "c": 13.956}, "sites": [["Nb", "4f", "1/3", "2/3", 0.5894], ["Al", "2c", "1/3", "2/3", 0.25], ["C", "2a", 0, 0, 0]], "relaxed_in": "r²SCAN", "starting_structure": "a calculated one from the Materials Project"}, "values": {"mean_charges_e": {"Nb": 1.06, "Al": -0.28, "C": -1.84}, "mean_basin_volumes_Å3": {"Nb": 14.6, "Al": 18.0, "C": 11.0}}, "ground_state": {"method": "r²SCAN", "program": "our DFT code", "energy_above_hull_meV_per_atom": 1, "magnetic_order": "none"}, "run_times": {"this_property": ["Our DFT code, r²SCAN single point with Bader charges (8 atoms, 1,024 k-points): 37 s on 4 vCPUs (Intel Xeon)."]}}